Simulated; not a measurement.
{"formula": "GaTaO4", "space_group": "C2/m", "property": "Seebeck coefficient against doping and temperature", "of": {"carriers": "holes"}, "method": {"name": "Boltzmann equation at a constant relaxation time, on r²SCAN's bands with spin–orbit coupling", "program": "The DFT code and BoltzTraP2 26.3.1", "known_error": "In our only tests with gaps over 1 eV in r²SCAN, on three oxides and TiCoSb, whose gaps reach 2.2 eV, it fell short of all 14 measured coefficients, typically by a third."}, "notes": ["BoltzTraP2 interpolated the bands from 420 k-points that symmetry leaves distinct, and misses further points near the edges by about 1 meV.", "Each mass is that of one parabolic band with as many holes and the same conductivity or Seebeck coefficient.", "The values without an axis are for grains of all orientations side by side. In so low a symmetry the axes are the conductivity's principal ones, which are found anew at each doping and temperature.", "While one sign of carrier conducts, the coefficient depends on how the relaxation time changes with energy, and not on its length. The second set of values has scattering in proportion to the density of states, which in doped crystals missed measurements by more, nearly always falling short, and sometimes had the wrong sign.", "Doping only moves the Fermi level in the static crystal's bands, which is crude at 10²¹ per cm³. Phonon drag and polarons are left out, and whether the crystal can be so doped or so heated isn't calculated.", "The remaining notes are on the crystal's structure and ground state.", "In a wide-gap oxide of Ti, V, Nb, Ta, Mo or W, the gap in r²SCAN is typically 0 to 15% below the measured edge of absorption, by our tests."], "caution": "Some of these results are doubtful; see the notes after them.", "values": {"net_doping_per_cm3": [1e+18, 1e+19, 1e+20, 1e+21], "seebeck_coefficient_microvolt_per_K": {"300 K": [753, 554, 356, 161], "600 K": [813, 615, 417, 219], "900 K": [850, 652, 453, 256]}, "seebeck_coefficient_with_scattering_by_density_of_states_microvolt_per_K": {"300 K": [743, 545, 347, 153], "600 K": [801, 603, 404, 206], "900 K": [831, 633, 435, 236]}, "seebeck_coefficient_by_axis_microvolt_per_K": {"best conducting": {"300 K": [752, 554, 355, 159], "600 K": [811, 612, 414, 216], "900 K": [846, 648, 449, 251]}, "second": {"300 K": [772, 574, 376, 182], "600 K": [830, 632, 433, 234], "900 K": [862, 664, 466, 267]}, "third": {"300 K": [733, 535, 337, 144], "600 K": [810, 612, 415, 222], "900 K": [868, 670, 472, 278]}}, "conductivity_over_relaxation_time_1e18_per_ohm_m_s": {"300 K": [0.0077, 0.077, 0.76, 7.2], "600 K": [0.0066, 0.066, 0.66, 6.4], "900 K": [0.0059, 0.059, 0.59, 5.7]}, "conductivity_over_relaxation_time_by_axis_1e18_per_ohm_m_s": {"best conducting": {"300 K": [0.019, 0.19, 1.8, 17], "600 K": [0.016, 0.16, 1.6, 15], "900 K": [0.014, 0.14, 1.4, 13]}, "second": {"300 K": [0.0027, 0.027, 0.27, 2.7], "600 K": [0.0027, 0.027, 0.27, 2.7], "900 K": [0.0026, 0.026, 0.26, 2.5]}, "third": {"300 K": [0.0018, 0.018, 0.17, 1.5], "600 K": [0.0014, 0.014, 0.14, 1.3], "900 K": [0.0013, 0.013, 0.13, 1.2]}}, "fermi_level_below_the_valence_band_top_eV": {"300 K": [-0.18, -0.12, -0.06, 0.02], "600 K": [-0.39, -0.27, -0.15, -0.02], "900 K": [-0.62, -0.44, -0.26, -0.08]}, "conductivity_mass_in_electron_masses": {"300 K": [3.7, 3.7, 3.7, 3.9], "600 K": [4.2, 4.3, 4.3, 4.4], "900 K": [4.8, 4.8, 4.8, 4.9]}, "seebeck_mass_in_electron_masses": {"300 K": [7.5, 7.5, 7.4, 6.8], "600 K": [6.0, 6.0, 5.9, 5.7], "900 K": [5.3, 5.3, 5.3, 5.1]}, "highest_power_factor_over_relaxation_time_1e10_W_per_m_K2_s": {"300 K": 19, "600 K": 31, "900 K": 37}, "doping_at_that_power_factor_per_cm3": {"300 K": 9e+20, "600 K": 1e+21, "900 K": 1e+21}, "seebeck_coefficient_at_that_power_factor_microvolt_per_K": {"300 K": 174, "600 K": 219, "900 K": 256}, "gap_of_these_bands_eV": 4.7}, "structure": {"cell": {"a": 12.488, "b": 3.803, "c": 6.599, "beta": 107.87}, "sites": [["Ga", "4i", 0.1964, 0, 0.3129], ["Ta", "4i", 0.1045, 0, 0.7286], ["O", "4i", 0.0548, 0, 0.3678], ["O", "4i", 0.1382, 0, 0.0154], ["O", "4i", 0.2583, 0, 0.6459], ["O", "4i", 0.3632, 0, 0.2989]], "relaxed_in": "r²SCAN", "starting_structure": "a calculated one from the Open Quantum Materials Database"}, "ground_state": {"method": "r²SCAN", "program": "dft", "energy_above_hull_meV_per_atom": 11, "magnetic_order": "none"}, "notes_on_the_results": {"notes": ["The bands have a gap of 4.70 eV, against a gap of 4.71 eV without spin–orbit coupling.", "Within 0.3 eV of their top, the valence bands have maxima at the zone-boundary point k = (0.5, 0.5, 0) (one valley), at the zone-boundary point k = (0.5, 0.5, 0) (one valley, 0.05 eV lower) and at a point near k = (0.69, 0.44, −0.27) (4 valleys, 0.23 eV lower). Here k is in the reciprocal axes of the conventional cell. Valleys with a barrier of under 15 meV between them count as one.", "The highest power factor is sought among the dopings of 10¹⁷ to 10²¹ per cm³ that give the coefficient the carriers' own sign, and leave the Fermi level within 0.5 eV of the gap. At 600 and 900 K it is still rising at one of those limits.", "The remaining notes are on the crystal's structure and ground state.", "The crystal lies 11 meV per atom above another structure of this formula, one built by analogy with a form of InTaO₄, in space group P2/c."]}, "run_times": {"this_property": ["r²SCAN+SOC single point with band energies, 3 runs (12 atoms, 72 k-points): from 10 s (bands at 80 k-points) to 24 s (bands at 300 k-points) on 16 vCPUs, summing to 48 s.", "BoltzTraP2, band interpolation and Boltzmann transport (12 atoms, 12 bands, 420 irreducible k-points): 7 s on 4 vCPUs (AMD EPYC).", "BoltzTraP2, band interpolation and search for valleys (12 atoms, 12 bands, 420 irreducible k-points): 4 s on 4 vCPUs (AMD EPYC).", "Together these used 14 vCPU-minutes."]}}